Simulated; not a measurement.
{"formula": "Fe(H3PO4)2(H2PO4)2", "space_group": "P-1", "property": "refractive index and optical absorption", "method": {"name": "r²SCAN+U+rVV10 by independent particles, moved to HSE06's gap, without excitons, local fields, phonons or spin–orbit coupling", "program": "dft", "known_error": "We have no test on magnets, and in our tests on 54 other crystals with direct gaps over 1.2 eV, it missed the refractive index measured below the gap by 3% on average."}, "notes": ["In a magnet one shift for all transitions is crude, and those within an ion's own shell, which colour many such crystals, are missing. Local fields would lower the index and the absorption most for light polarised perpendicular to its chains.", "The onsets share the error of HSE06's gap. In our tests on 44 magnetic insulators of 3d metals, HSE06 missed the measured gap, mostly an edge of absorption, by 0.7 eV on average, and was usually too wide.", "Coordinates of k are in the reciprocal axes of the conventional cell.", "The remaining notes are on the crystal's structure and ground state.", "In our tests on oxides, the gap in r²SCAN with a U missed measured ones by 0.5 eV on average, and was about as often too wide as too narrow.", "r²SCAN+U+rVV10 can choose the wrong magnetic order, or give one to a crystal that really has none."], "caution": "The crystal's structure or ground state is in some doubt; see the notes after the results.", "values": {"refractive_index_at_long_wavelengths": 1.58, "electronic_permittivity": 2.49, "refractive_index_at_589_nm": 1.59, "refractive_index_at_589_nm_by_polarisation": {"at 35° from c": 1.55, "at 23° from b": 1.6, "at 31° from a": 1.62}, "birefringence_at_long_wavelengths": 0.061, "birefringence_at_589_nm": 0.062, "abbe_number": 77, "onset_of_direct_absorption_at_1_per_μm_eV": 6.9, "onset_above_band_gap_eV": 2.48, "onset_of_direct_absorption_at_10_per_μm_eV": 8.59, "direct_absorption_at_589_nm_per_μm": 0, "efficiency_of_an_ideal_solar_cell_0.5_μm_thick_by_direct_absorption_percent": 0.0}, "structure": {"cell": {"a": 5.269, "b": 7.135, "c": 7.993, "alpha": 100.25, "beta": 97.14, "gamma": 92.13}, "sites": [["Fe", "1a", 0, 0, 0], ["H", "2i", 0.0119, 0.6331, 0.7539], ["H", "2i", 0.2347, 0.1339, 0.5787], ["H", "2i", 0.3418, 0.3208, 0.9625], ["H", "2i", 0.3648, 0.9116, 0.2663], ["H", "2i", 0.4001, 0.42, 0.362], ["P", "2i", 0.0477, 0.3269, 0.7488], ["P", "2i", 0.4329, 0.8269, 0.7697], ["O", "2i", 0.0958, 0.4941, 0.2816], ["O", "2i", 0.1131, 0.2337, 0.5675], ["O", "2i", 0.1134, 0.8093, 0.1782], ["O", "2i", 0.1613, 0.8212, 0.8146], ["O", "2i", 0.2996, 0.3982, 0.8697], ["O", "2i", 0.3547, 0.1692, 0.0836], ["O", "2i", 0.4428, 0.6487, 0.6247], ["O", "2i", 0.4694, 0.0084, 0.6865]], "relaxed_in": "r²SCAN+U+rVV10 (U = 2.5 eV on Fe)", "starting_structure": "a guess, made by putting other elements into another crystal's structure, and relaxing or resizing it with learned potentials"}, "ground_state": {"method": "r²SCAN+U+rVV10", "program": "dft", "energy_above_hull_meV_per_atom": 0, "magnetic_order": "ferromagnetic", "kind_of_order_is_decided_in_this_method": false}, "notes_on_the_results": {"notes": ["Every transition is moved up by 0.68 eV, which makes the least direct gap 4.42 eV, as in HSE06. That is also its band gap.", "The transition across r²SCAN+U+rVV10's least direct gap, at the zone-boundary point k = (0.5, 0, −0.5), is forbidden or nearly so: its Kane energy 2|p|²/m is under 0.01 eV. No transition at that point up to 3.0 eV higher has a mean Kane energy of 1 eV.", "Direct absorption that is under 1 per μm, but can still matter in a thick piece, begins at the least direct gap of 4.42 eV.", "Some polarisation reaches 1 per μm at 6.84 eV, and at 6.96 eV all of them do, a spread of 0.12 eV. The first polarisation lies at 18° from a and the last at 13° from c, 90° apart.", "The remaining notes are on the crystal's structure and ground state.", "The magnetic order is undecided, since the lowest states are too close to rank with confidence."]}, "run_times": {"this_property": ["HSE06 single point with band energies (31 atoms, 24 k-points, bands at 4 k-points, spin-polarised): 62 s on 16 vCPUs (Intel Xeon).", "r²SCAN+U+rVV10 single point with independent-particle optics (31 atoms, 150 k-points, 75-point k-mesh for the optics, 151 bands, k·p interpolation between the k-points, spin-polarised): 53 s on 16 vCPUs (AMD EPYC).", "r²SCAN+U+rVV10 single point with independent-particle optics (31 atoms, 150 k-points, 1 k-point for the optics, 52 empty bands, spin-polarised): 4.0 min on 16 vCPUs (Intel Xeon).", "Together these used 94 vCPU-minutes."]}}